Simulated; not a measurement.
{"formula": "ScCu", "space_group": "Pm-3m", "property": "relaxed structure and ground state", "method": {"name": "rVV10", "program": "VASP 6.6.1", "in_general": "The crystal is relaxed with density functional theory in VASP, a plane-wave PAW code, using rVV10, a nonlocal van der Waals functional, with spin. DFT starts from a learned potential's guess (PET-MAD or PET-OMat) where that lies near the starting structure, and from the starting structure too where the guess goes far. A few collinear magnetic orders are tried wherever a moment survives, and the relaxation keeps the starting symmetry unless such an order lowers it. All this is at 0 K, for perfectly ordered crystals, without zero-point energy, spin–orbit coupling or a Hubbard U. VASP gives the energies, forces and stresses, and our own optimiser moves the atoms and the cell, with the stress corrected for the finite cutoff."}, "values": {"volume_Å3_per_atom": 17.34, "density_g_per_cm3": 5.19, "formation_energy_eV_per_atom": -0.302, "band_gap_eV": 0.0, "magnetic_order": "none"}, "structure": {"cell": {"a": 3.261}, "sites": [["Sc", "1a", 0, 0, 0], ["Cu", "1b", 0.5, 0.5, 0.5]], "relaxed_in": "rVV10", "starting_structure": "a measured one from the Crystallography Open Database", "before_relaxation": {"space_group": "Pm-3m", "cell": {"a": 3.256}, "sites": [["Sc", "1a", 0, 0, 0], ["Cu", "1b", 0.5, 0.5, 0.5]]}}, "measured": ["Measured at an unlisted temperature: a = 3.256 Å (Transactions of the Metallurgical Society of AIME 224, 1082, 1962; COD 1523972). The relaxed volume is 0.5% larger."], "notes_on_the_results": {"notes": ["Relaxed ScCu: space group Pm-3m, 2 atoms in the primitive cell, 17.34 Å³ per atom, 5.19 g/cm³", "Neighbours: Sc has 8 Cu at 2.82 Å and 6 Sc at 3.26 Å. Cu has 8 Sc at 2.82 Å and 6 Cu at 3.26 Å.", "Formation energy: −0.302 eV per atom, from hcp Sc (space group P6_3/mmc) and fcc Cu (space group Fm-3m).", "Magnetism: no moments. No lower state came from starting with parallel spins.", "Band gap (rVV10): none, so it is a metal. The density of states at the Fermi level, averaged over about 0.1 eV, is 0.66 per eV per atom."]}, "run_times": {"this_calculation": ["VASP, rVV10 single point, 3 runs (2 atoms, light settings): from 13 s (1,024 k-points) to 19 s (1,024 k-points, spin-polarised) on 16 vCPUs, summing to 50 s.", "The learned potential PET-OMat, finite-difference Hessian to precondition DFT's relaxation, 2 runs (2 atoms): 8 s each on 4 vCPUs (Intel Xeon).", "VASP, rVV10 relaxation, 2 runs (2 atoms, 3 steps): 41 s (1,372 k-points) and 74 s (3,456 k-points) on 16 vCPUs (AMD EPYC).", "VASP, rVV10 single point with band energies (2 atoms, 1,372 k-points, bands at 140 k-points): 24 s on 16 vCPUs (Intel Xeon).", "Together these used 51 vCPU-minutes."]}}